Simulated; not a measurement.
{"formula": "CaAl2S4", "space_group": "Fddd", "property": "Bader charges", "method": {"name": "r²SCAN, with Bader's analysis of the density", "program": "our DFT code", "known_error": "In our tests on over 100 crystals, our DFT code's and VASP's mean charges of an element differed by 0.01 e in the median, and by about 0.3 e at most, in perchlorates, where our DFT code's match a calculation with all the electrons."}, "notes": ["A Bader charge is not an oxidation state: in a salt it's usually smaller, and in an alloy it also counts how the atoms share the space.", "Our own script averages the atoms' charges, and gives any maximum of the density on a bond between two like atoms of a non-metal or metalloid to those atoms.", "The remaining notes are on the crystal's structure and ground state.", "The gap in r²SCAN is typically 20 to 30% too narrow, by our tests."], "values": {"mean_charges_e": {"Ca": 1.59, "Al": 2.35, "S": -1.57}, "mean_basin_volumes_Å3": {"Ca": 14.3, "Al": 5.1, "S": 32.0}}, "structure": {"origin_choice": 2, "cell": {"a": 12.084, "b": 20.072, "c": 20.233}, "sites": [["Ca", "8a", 0.125, 0.125, 0.125], ["Ca", "8b", 0.125, 0.125, 0.625], ["Ca", "16g", 0.125, 0.125, 0.3731], ["Al", "32h", 0.0841, 0.3038, 0.2499], ["Al", "32h", 0.1228, 0.2615, 0.7505], ["S", "32h", 0.001, 0.0002, 0.9155], ["S", "32h", 0.0011, 0.2503, 0.6661], ["S", "32h", 0.004, 0.3445, 0.4988], ["S", "32h", 0.0146, 0.079, 0.7509]], "relaxed_in": "r²SCAN", "starting_structure": "a calculated one from the Materials Project"}, "ground_state": {"method": "r²SCAN", "program": "our DFT code", "energy_above_hull_meV_per_atom": 0, "magnetic_order": "none"}, "run_times": {"this_property": ["Our DFT code, r²SCAN single point with Bader charges (56 atoms, 32 k-points): 21 s on 16 vCPUs (AMD EPYC)."]}}